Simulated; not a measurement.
{"formula": "K3NaCe2S6", "space_group": "C2/m", "property": "refractive index and optical absorption", "method": {"name": "r²SCAN+rVV10 by independent particles, moved to HSE06's gap, without excitons, local fields, phonons or spin–orbit coupling", "program": "dft", "known_error": "In our tests on 54 crystals with direct gaps over 1.2 eV, it missed the refractive index measured below the gap by 3% on average, while Abbe numbers were about a quarter too high, and absorption near the edge was often only half the measured."}, "notes": ["r²SCAN+rVV10 misplaces the f levels of Ce, so the transitions from or to them are unreliable.", "The onsets share the error of HSE06's gap. In our three tests on gaps that end in an empty f level, HSE06 without spin–orbit coupling lay 0 to 1.1 eV above the measured optical gap.", "Coordinates of k are in the reciprocal axes of the conventional cell.", "The remaining notes are on the crystal's structure and ground state.", "r²SCAN leaves the 4f electron of trivalent Ce at the Fermi level, which can make an insulator a metal. A partly filled 4f shell has several states in r²SCAN, and a calculation can end in one that is up to 0.1 eV per atom above the lowest.", "The gap in r²SCAN+rVV10 is typically 20 to 30% too narrow, by our tests."], "caution": "Some of these results are doubtful; see the notes after them.", "structure": {"cell": {"a": 7.139, "b": 12.357, "c": 7.584, "beta": 108.17}, "sites": [["K", "2a", 0, 0, 0], ["K", "4g", 0, 0.3424, 0], ["Na", "2d", 0, 0.5, 0.5], ["Ce", "4h", 0, 0.1674, 0.5], ["S", "4i", 0.2131, 0, 0.7033], ["S", "8j", 0.2476, 0.3216, 0.7073]], "relaxed_in": "r²SCAN+rVV10", "starting_structure": "a calculated one from the Alexandria database"}, "values": {"refractive_index_at_long_wavelengths": 2.25, "electronic_permittivity": 5.07, "refractive_index_at_589_nm": 2.51, "refractive_index_at_589_nm_by_polarisation": {"perpendicular to the ab plane": 2.29, "along b": 2.6, "along a": 2.61}, "birefringence_at_long_wavelengths": 0.18, "birefringence_at_589_nm": 0.322, "abbe_number": null, "onset_of_direct_absorption_at_1_per_μm_eV": 2.61, "onset_above_band_gap_eV": 0.11, "onset_of_direct_absorption_at_10_per_μm_eV": 2.69, "direct_absorption_at_589_nm_per_μm": 0, "efficiency_of_an_ideal_solar_cell_0.5_μm_thick_by_direct_absorption_percent": 10.2}, "ground_state": {"method": "r²SCAN+rVV10", "program": "dft", "energy_above_hull_meV_per_atom": 0, "magnetic_order": "none"}, "notes_on_the_results": {"notes": ["Every transition is moved up by 0.97 eV, which makes the least direct gap 2.56 eV, as in HSE06. The band gap in HSE06 is 2.50 eV, and without phonons nothing is absorbed between the two.", "The transition across r²SCAN+rVV10's least direct gap, at a point near k = (0.39, 0.39, −0.12), is forbidden or nearly so: its Kane energy 2|p|²/m is under 0.01 eV. The first transition at that point whose mean Kane energy is 1 eV or more lies 2.91 eV higher.", "The polarisations' onsets lie close together: their spread, from where one reaches 1 per μm to where all do, is 0.06 eV.", "Up to 10 eV, the mean ε₂, smoothed by 0.1 eV, has peaks of 5.3 at 2.9 eV, 3.9 at 4.6 eV, 3.7 at 5.6 eV and 5.5 at 8.3 eV.", "The mean index rises by 0.4673 from 656 to 486 nm, for an Abbe number of 3.2, which doesn't count, since the crystal absorbs at or near those wavelengths.", "Sunlight (AM1.5G) offers 6.2 mA/cm² above the band gap of 2.50 eV, of which a film 500 nm thick on a mirror, with no reflection at its front, absorbs 5.1 by direct transitions. With only the radiative loss of a perfect absorber with that gap, a film's efficiency would be 10.2%.", "Spin–orbit coupling, which is left out, narrows the band gap by 0.08 eV, and may move the onsets by as much.", "The remaining notes are on the crystal's structure and ground state.", "Its Ce comes out tetravalent, with no moment, which is doubtful in a compound without N, O, F or Cl: in our tests Ce was trivalent in all 30 such compounds that had a gap and a measured structure, though most of their formulas ask for that. So the real crystal, if it exists, may have moments on Ce, and then a narrower gap or none, whatever the method's usual error."]}, "run_times": {"this_property": ["HSE06 single point with band energies (12 atoms, 30 k-points, bands at 6 k-points): 2.1 min on 16 vCPUs (AMD EPYC).", "r²SCAN+rVV10 single point with independent-particle optics (12 atoms, 63 k-points, 130 bands, k·p interpolation between the k-points): 2.0 min on 4 vCPUs (Intel Xeon).", "r²SCAN+rVV10 single point with independent-particle optics (12 atoms, 63 k-points, 1 k-point for the optics, 46 empty bands): 65 s on 4 vCPUs (Intel Xeon).", "Together these used 46 vCPU-minutes."]}}